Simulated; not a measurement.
{"formula": "Hf3MnRh2", "space_group": "P4/mmm", "property": "orbital make-up of the electronic states", "method": {"name": "r²SCAN, with Löwdin's projections of the states", "program": "our DFT code", "known_error": "In our tests on 61 crystals, our DFT code and VASP agreed within 0.05 eV on a centre and 1 point on a share nine times in ten, but another choice of orbitals often changes a share by 10 to 60% of itself, and typically moves a centre by 0.1 eV, or by 0.3 for an early metal's d and 0.7 for a metal's p."}, "notes": ["Our DFT code projects the states on free atoms' orbitals, made orthogonal by Löwdin's method, and our own script averages over energy, so counts and shares are approximate.", "A shell's centre is the mean energy of the middle 80% of its filled states, over all its element's atoms, and its marks are the means around their 10% and 90% points. Its count includes its share of the bonds, so a formally empty shell has one too.", "Energies are from the Fermi level, and states are counted down to −12 eV, or −17 for Hf 5d. A shell may have gaps between its marks, so its centre is a mean and needn't be a level. Weight in a distant band can pull a mark far out, and the centre too.", "Densities of states are of both spins, and are converged to about 5%, except beside narrow peaks and in dips. Those at the Fermi level are averaged over about 0.1 eV, so beside a steep edge they take in its tail.", "The rest of the states lies in shells that aren't named, such as most elements' outer s, or in no orbital, as between the atoms. Most metals' empty p shells aren't projected on, so their neighbours' counts and shares take in part of that weight.", "These states are calculated without spin–orbit coupling, which would split Hf 5d."], "structure": {"cell": {"a": 3.237, "c": 9.527}, "sites": [["Hf", "1a", 0, 0, 0], ["Hf", "2g", 0, 0, 0.3417], ["Mn", "1d", 0.5, 0.5, 0.5], ["Rh", "2h", 0.5, 0.5, 0.1643]], "relaxed_in": "r²SCAN", "starting_structure": "a calculated one from the Alexandria database"}, "values": {"filled_shells": {"Hf 5d": {"electrons_per_atom": 2.9, "centre_eV": -2.93, "lower_mark_eV": -5.0, "upper_mark_eV": -0.9}, "Mn 3d": {"electrons_per_atom": 6.0, "centre_eV": -1.48, "lower_mark_eV": -2.9, "upper_mark_eV": -0.8}, "Rh 4d": {"electrons_per_atom": 8.3, "centre_eV": -3.51, "lower_mark_eV": -4.9, "upper_mark_eV": -1.9}}, "states_at_the_fermi_level_per_eV_per_atom": 0.47, "mean_states_per_eV_per_atom_in_ranges_from_the_fermi_level": {"−1.5 to 0 eV": 0.8, "−0.3 to 0 eV": 0.43, "0 to 0.3 eV": 0.59, "0 to 1.5 eV": 0.94}, "shares_at_the_fermi_level_percent": {"Hf 5d": 44, "Rh 4d": 31, "Mn 3d": 8, "the rest": 17}, "states_at_the_fermi_level_per_eV_per_atom_of_its_element": {"Hf 5d": 0.41, "Mn 3d": 0.23, "Rh 4d": 0.43}}, "ground_state": {"method": "r²SCAN", "program": "our DFT code", "energy_above_hull_meV_per_atom": 29, "magnetic_order": "none"}, "notes_on_the_results": {"notes": ["Within 1.5 eV of the Fermi level the density of states, per eV and atom and averaged over about 0.1 eV, is highest (1.46) at −1.45 eV. It stays above half of that from −1.88 to −0.73 eV, which reaches beyond those 1.5 eV. Within 1.5 eV of the Fermi level it is lowest (0.30) at −0.50 eV."]}, "run_times": {"this_property": ["Our DFT code, r²SCAN single point with density of states (6 atoms, 484 k-points, 2,800-point k-mesh for the density of states): 44 s on 4 vCPUs (AMD EPYC)."]}}